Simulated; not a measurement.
{"formula": "KLa5C2Cl10", "space_group": "P2_1/c", "property": "band gap", "method": {"name": "HSE06, without phonons or spin–orbit coupling, but for the values that name the coupling", "program": "dft", "known_error": "In our tests on 150 semiconductors to which it gave 1 to 4 eV, HSE06 missed the measured gap by 0.3 eV on average, and was up to about 1 eV too narrow in ionic ones."}, "structure": {"cell": {"a": 8.531, "b": 15.013, "c": 17.041, "beta": 119.6}, "sites": [["K", "4e", 0.016, 0.0511, 0.2638], ["La", "4e", 0.0351, 0.2329, 0.9579], ["La", "4e", 0.3247, 0.0577, 0.5769], ["La", "4e", 0.3357, 0.0316, 0.0846], ["La", "4e", 0.3816, 0.2432, 0.2314], ["La", "4e", 0.4138, 0.7399, 0.4409], ["C", "4e", 0.3357, 0.1887, 0.0816], ["C", "4e", 0.3318, 0.2132, 0.5819], ["Cl", "4e", 0.0097, 0.547, 0.5902], ["Cl", "4e", 0.0115, 0.7251, 0.3766], ["Cl", "4e", 0.0435, 0.5818, 0.0685], ["Cl", "4e", 0.238, 0.738, 0.2434], ["Cl", "4e", 0.259, 0.2218, 0.3724], ["Cl", "4e", 0.2929, 0.0726, 0.737], ["Cl", "4e", 0.3355, 0.5521, 0.4174], ["Cl", "4e", 0.3309, 0.5696, 0.9325], ["Cl", "4e", 0.3441, 0.6827, 0.5891], ["Cl", "4e", 0.3914, 0.0537, 0.2682]], "relaxed_in": "r²SCAN+rVV10", "starting_structure": "a measured one from the Crystallography Open Database"}, "values": {"band_gap_eV": 2.85, "gap_type": "direct", "valence_top_at": "Γ", "conduction_bottom_at": "Γ", "least_direct_gap_eV": 2.85, "band_gap_with_spin_orbit_eV": 2.84}, "ground_state": {"method": "r²SCAN+rVV10", "program": "dft", "energy_above_hull_meV_per_atom": 0, "band_gap_eV": 2.22, "magnetic_order": "none"}, "notes_on_the_results": {"notes": ["The gap with spin–orbit coupling is HSE06's, less the 0.01 eV that the coupling takes from the gap in r²SCAN on this structure."]}, "run_times": {"this_property": ["HSE06 single point with band energies (72 atoms, 2 k-points, bands at 6 k-points): 2.0 min on 32 vCPUs (Intel Xeon).", "r²SCAN single point, 2 runs (72 atoms): 25 s (6 k-points) and 51 s (24 k-points) on 16 vCPUs (Intel Xeon).", "r²SCAN single point with band energies, 2 runs (72 atoms, 6 k-points): 2.0 min (bands at 72 k-points) and 3.5 min (bands at 41 k-points) on 16 vCPUs.", "r²SCAN+SOC single point with band energies (72 atoms, 6 k-points, with a search for the band edges over many further k-points): 3.2 min on 16 vCPUs (Intel Xeon).", "Together these used 3.8 vCPU-hours.", "Of these, the runs added for a study of the band edges with spin–orbit coupling (methods run: r²SCAN, r²SCAN+SOC) used 2.7 vCPU-hours.", "A calculation may also rest on runs that weren't added for it."]}}